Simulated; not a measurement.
{"formula": "MnTi(SO4)3", "space_group": "R3c", "property": "lattice thermal conductivity", "of": {"temperature_K": 600}, "method": {"name": "the phonons' Boltzmann equation with three-phonon, four-phonon and isotope scattering but none by spins, and wave-like tunnelling between branches, on forces from r²SCAN+U", "program": "The DFT code, phono3py 4.13 and FourPhonon 1.3, with our own scripts for the force constants", "known_error": "In our tests near 300 K, some in PBEsol, crystals that were too anharmonic for this method or had imaginary modes came out at 0.3 to 4 times the measured value."}, "notes": ["The crystal is taken as perfectly ordered, and any mixing of its elements on one kind of site, as in a solid solution, would usually lower the conductivity, and greatly if their masses differ widely.", "The forces are those of the antiferromagnetic state that was calculated, at 0 K. Heat that the spins carry is left out, and so is their scattering of phonons. That scattering would lower the lattice's part, above all where the spins are disordered. In our test at 300 K, MnF₂, MnO and MnTe, and NiO and Fe₂O₃ with a U, came out at 0.7 to 1.4 times their measured conductivities, but Cr₂O₃ at 3.4 times.", "An element's sites are numbered in the order in which the structure lists them.", "Wavevectors q are in the reciprocal axes of the conventional cell.", "The remaining notes are on the crystal's structure and ground state.", "In our tests on oxides of divalent Mn or Ni, the gap in r²SCAN with a U was mostly too narrow, by up to 1.8 eV.", "r²SCAN+U can choose the wrong magnetic order, or give one to a crystal that really has none."], "caution": "Some of these results are doubtful; see the notes after them.", "structure": {"cell": {"a": 8.246, "c": 23.972}, "sites": [["Mn", "6a", 0, 0, 0.0097], ["Ti", "6a", 0, 0, 0.2057], ["S", "18b", 0.054, 0.3718, 0.2761], ["O", "18b", 0.039, 0.2352, 0.9616], ["O", "18b", 0.0778, 0.229, 0.5675], ["O", "18b", 0.0808, 0.2175, 0.2531], ["O", "18b", 0.1873, 0.446, 0.3249]], "relaxed_in": "r²SCAN+U (U = 1.7 eV on Mn and 1.4 eV on Ti)", "starting_structure": "a guess, made by putting other elements into another crystal's structure, and relaxing or resizing it with learned potentials"}, "values": {"conductivity_W_per_m_K": null}, "ground_state": {"method": "r²SCAN+U", "program": "dft", "energy_above_hull_meV_per_atom": 0, "magnetic_order": "antiferromagnetic"}, "notes_on_the_results": {"notes": ["The conductivity isn't settled, since the calculation gives its phonons a mean width of 11.3% of their frequencies, which is too wide for the method, whose limit is 8%. That width may be the method's error, since the crystal has stiff bonds, with phonons up to 1326 cm⁻¹, and where such bonds swing, as in a molecular ion, this method can overstate four-phonon scattering. Without four-phonon scattering, whose calculated rates are unsure once they are so high, the mean width would be 4.3%. The fitted force constants give no imaginary phonon.", "The solution itself came to 1.24 W/(m K), as a mean over directions. That and the figures below may be far off, and count as no values. In our tests, crystals that were too anharmonic mostly came out at 0.4 to 0.9 times their measured conductivities, but CuI at 4 times. The force constants were fitted to the forces in 48 randomly displaced supercells, with Born charges found by perturbation theory with PBEsol+U, on the crystal as relaxed in that, with a U of 3.9 eV on Mn.", "By direction, the solution came to 1.08 W/(m K) in the plane of a and b, and 1.54 along c.", "The heat capacity is 2.55 MJ/(m³ K). In displacements as large as classical thermal motion's, the cubic forces are 18% of the harmonic ones. The strongest bonds set that figure, which says little of a loosely held atom. Over all the modes, most of which carry little heat, the phonons' widths are on average 11.3% of their frequencies, and would be 4.3% without four-phonon scattering. Four-phonon collisions make 48% of the scattering of those that carry the heat.", "Half of the heat is carried by phonons below 55 cm⁻¹, and nine tenths below 399, in a spectrum that reaches 1326 and whose widest gap runs from 667 to 907. Half is carried by free paths of over 2.5 nm, in modes that hold 0.47% of the heat capacity. Half is carried by phonons that are faster than 3.4 km/s, and half by those that live longer than 0.82 ps. These medians follow whichever modes still carry the heat, so more scattering can raise them.", "By frequency, in steps of 100 cm⁻¹ from zero, the shares of the heat are 63, 7, 8, 12, 3, 1 and 3%, with 3% above 700. By branch, counted from the lowest at each wavevector, the first 6 carry 22, 21, 17, 1, 1 and 1%, and the other 96 together 38%.", "These are the 8 modes with the largest shares of the heat on this mesh of 225 wavevectors, each with its number of equivalent wavevectors, its frequency, speed and lifetime, and their joint share: branch 3 at q = (1/5, 0, 0), ×6, 48 cm⁻¹, 5.6 km/s, 1.6 ps, 6.8%; branch 1 at q = (1/5, 0, 1/3), ×6, 32 cm⁻¹, 5.1 km/s, 1.9 ps, 5.2%; branch 2 at q = (1/5, 0, 0), ×6, 37 cm⁻¹, 5.4 km/s, 1.4 ps, 5.2%; branch 1 at q = (1/5, 0, 0), ×6, 29 cm⁻¹, 3.7 km/s, 2.8 ps, 4.9%; branch 3 at q = (0, 0, 1/3), ×2, 34 cm⁻¹, 7.1 km/s, 4.8 ps, 4.5%; branch 2 at q = (1/5, 0, 1/3), ×6, 41 cm⁻¹, 3.9 km/s, 2.1 ps, 3.4%; branch 2 at q = (0, 1/5, 1/3), ×6, 26 cm⁻¹, 2.6 km/s, 3.7 ps, 2.8%; branch 3 at q = (1/5, 0, 1/3), ×6, 58 cm⁻¹, 4.9 km/s, 0.95 ps, 2.4%. The modes nearest Γ also stand for the longer waves that the mesh misses, so their shares, and those of the lowest frequencies, depend on the mesh. The four-phonon rates are sampled at random, so the lifetime and share of a mode that is scattered mostly that way can be far off.", "It would be 39% higher without four-phonon scattering, the same with one isotope of each element, and the same by relaxation times, which treat every collision as resisting the flow. Tunnelling between modes gives 69% of it, or 0.85 W/(m K), which is left out of the shares of the heat above. Our own correction for the longest sound waves, which phono3py's mesh samples poorly, gives 4% of the conductivity. In grains of 100 nm, whose walls scatter every phonon, it is 1.21 W/(m K), or 98% as much. That includes 0.85 W/(m K) of tunnelling, which was calculated again with the walls' scattering added to the modes' widths. Of the heat in those grains, tunnelling aside, half is carried below 57 cm⁻¹ and nine tenths below 406, and the lowest three branches carry 57%. With tunnelling, the conductivity within such a grain is 1.07 W/(m K) along a, 1.07 along b and 1.50 along c. Tunnelling isn't calculated again for the mean values without four-phonon scattering and with one isotope of each element, but is held at 0.85 W/(m K).", "By the fitted force constants, the lowest optical mode at Γ is 68 cm⁻¹, with 81% of its kinetic energy on O (25% on O3 and 22% on O4) and 16% on S; and the lowest mode of the waves that double the cell, at q = (0, 1/2, 1), is 47 cm⁻¹, with 56% of its kinetic energy on O (17% on O2 and 13% on O3), 17% on S, 16% on Mn and 12% on Ti. A mode can be low because its atoms are heavy, so these shares needn't show which atom is held most loosely.", "At 600 K its phonons are strongly damped. Heat then also shifts their frequencies, which is left out, and can change the value by a third or more. The widths and the four-phonon share may be too high, and the conductivity too low, since the crystal has stiff bonds, with phonons up to 1326 cm⁻¹, and where such bonds swing, as in a molecular ion, this method can overstate four-phonon scattering.", "A separate calculation of its harmonic spectrum, by frozen waves, found no imaginary mode at its own wavevectors."]}, "run_times": {"this_property": ["Drawing of randomly displaced supercells: 3 s on 4 vCPUs (AMD EPYC).", "r²SCAN+U single point, 52 runs (spin-polarised): from 24 s (102 atoms, 4 k-points) to 3.9 min (170 atoms, 4 k-points) on 16 vCPUs, summing to 60 min.", "PBEsol+U single point (34 atoms, 25 k-points, spin-polarised): 22 s on 4 vCPUs (AMD EPYC).", "PBEsol+U single point (34 atoms, 108 k-points, spin-polarised): 31 s on 16 vCPUs (AMD EPYC).", "PBEsol+U relaxation (34 atoms, 25 k-points, spin-polarised, 7 steps): 19 s on 16 vCPUs (AMD EPYC).", "PBEsol+U single point with band energies, 2 runs (34 atoms, 108 k-points, spin-polarised): 53 s (bands at 41 k-points) and 62 s (bands at 45 k-points) on 16 vCPUs (AMD EPYC).", "PBEsol+U DFPT permittivity and Born charges with their ground state (34 atoms, 50 k-points, further k-points of its own for the field's response, spin-polarised): 1.8 min on 16 vCPUs (Intel Xeon).", "phono3py and FourPhonon, phonon Boltzmann transport with three-phonon scattering and randomly sampled four-phonon processes, after a fit of force constants to given forces (34 atoms, 225 three-phonon q-points): 8.4 min on 16 vCPUs (Intel Xeon).", "Together these used 19 vCPU-hours."]}}